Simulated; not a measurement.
{"formula": "Gd2FeSbO7", "space_group": "Imma", "property": "electric field gradients and quadrupole couplings", "method": {"name": "r²SCAN+U (U = 2.5 eV on Fe)", "program": "dft", "known_error": "In our tests on 74 crystals, none a known magnet or with a U, 83 quadrupole couplings lay typically 10% from the measured ones, but small ones can be far off, and in four salts with nearly degenerate d orbitals Fe's Mössbauer splittings were mostly 1.6 to 3 times too large."}, "notes": ["The gradients are for atoms at rest. Vzz is the tensor's principal value of largest size. A coupling is the size of eQVzz/h, for the isotope's tabulated quadrupole moment Q (Stone, IAEA, INDC(NDS)-0833, 2021). A site's number counts its element's sites in the structure's order.", "Spin–orbit coupling is left out, which can move the gradients at and beside Gd and Sb. In our tests it moved some heavy elements' by next to nothing, and Bi's in Bi₂Se₃ by over half.", "The gradient at Gd1 and Gd2 is less sure than the known error says: in our tests on three metals, Gd's was 0.4 to 1.6 times the measured one.", "The gradients are those of the magnetic state, whose order, uneven filling of the orbitals or slight distortion can give a site a gradient or an asymmetry that the structure's symmetry forbids. Where it makes a site's atoms differ, the largest is given. An NQR line leaves out the hyperfine field of that order, which would split it.", "The remaining notes are on the crystal's structure and ground state.", "In our tests on oxides, the gap in r²SCAN with a U missed measured ones by 0.5 eV on average, and was about as often too wide as too narrow.", "r²SCAN+U can choose the wrong magnetic order, or give one to a crystal that really has none."], "caution": "Some of these results are doubtful; see the notes after them.", "structure": {"cell": {"a": 7.253, "b": 7.364, "c": 10.297}, "sites": [["Gd", "4a", 0, 0, 0], ["Gd", "4c", 0.25, 0.25, 0.25], ["Fe", "4d", 0.25, 0.25, 0.75], ["Sb", "4b", 0, 0, 0.5], ["O", "4e", 0, 0.25, 0.1265], ["O", "4e", 0, 0.25, 0.4234], ["O", "4e", 0, 0.25, 0.8356], ["O", "16j", 0.2016, 0.0374, 0.6253]], "relaxed_in": "r²SCAN+U (U = 2.5 eV on Fe)", "starting_structure": "a calculated one from the Materials Project"}, "values": {"sites": {"Gd1": {"Vzz_1e21_V_per_m2": -18.0, "asymmetry": 0.38, "isotope": "155Gd", "quadrupole_coupling_size_MHz": 554, "highest_NQR_line_MHz": 283}, "Gd2": {"Vzz_1e21_V_per_m2": -25.4, "asymmetry": 0.3, "isotope": "155Gd", "quadrupole_coupling_size_MHz": 779, "highest_NQR_line_MHz": 395}, "Fe": {"Vzz_1e21_V_per_m2": -5.76, "asymmetry": 0.81}, "Sb": {"Vzz_1e21_V_per_m2": 13.0, "asymmetry": 0.34, "Vzz_axis": "along b", "isotope": "121Sb", "quadrupole_coupling_size_MHz": 170, "highest_NQR_line_MHz": 50.0}, "O1": {"Vzz_1e21_V_per_m2": 0.35, "asymmetry": 0.85, "isotope": "17O", "quadrupole_coupling_size_MHz": 0.216, "highest_NQR_line_MHz": 0.059}, "O2": {"Vzz_1e21_V_per_m2": -6.85, "asymmetry": 0.85, "isotope": "17O", "quadrupole_coupling_size_MHz": 4.24, "highest_NQR_line_MHz": 1.15}, "O3": {"Vzz_1e21_V_per_m2": -2.71, "asymmetry": 0.6, "isotope": "17O", "quadrupole_coupling_size_MHz": 1.68, "highest_NQR_line_MHz": 0.475}, "O4": {"Vzz_1e21_V_per_m2": 7.14, "asymmetry": 0.55, "isotope": "17O", "quadrupole_coupling_size_MHz": 4.42, "highest_NQR_line_MHz": 1.26}}}, "ground_state": {"method": "r²SCAN+U", "program": "dft", "energy_above_hull_meV_per_atom": 0, "magnetic_order": "antiferromagnetic", "kind_of_order_is_decided_in_this_method": false}, "notes_on_the_results": {"notes": ["By Löwdin's projections, Sb's p orbital along the axis of Vzz holds 0.58 electrons, and the two across it 0.59 each on average. These counts move charge from anions to cations, so they compare only between sites with like neighbours, and to about 0.03 electron. In our tests an imbalance of under 0.2 electron followed the gradient poorly.", "Where the asymmetry is near 1, Vzz's sign and axis say little.", "The remaining notes are on the crystal's structure and ground state.", "The magnetic order is undecided, since the lowest states are too close to rank with confidence."]}, "run_times": {"this_property": ["r²SCAN+U single point with electric field gradients (22 atoms, 5×5×5 k-mesh, spin-polarised): 40 s on 16 vCPUs (AMD EPYC).", "r²SCAN+U single point (22 atoms, 5×5×5 k-mesh, spin-polarised): 56 s on 16 vCPUs (AMD EPYC).", "Together these used 26 vCPU-minutes."]}}